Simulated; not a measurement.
{"formula": "ZrFe2", "space_group": "Fd-3m", "property": "the elastic constants, and the bulk, shear and Young's moduli", "method": {"name": "small strains, starting from the crystal as relaxed in revTPSS", "program": "VASP 6.6.1", "run_in": "revTPSS", "as_run": ["VASP strained the relaxed crystal, in revTPSS."], "in_general": "The cell is strained slightly along each independent direction, its atoms are relaxed, and the elastic constants are read from the stresses, in the ground state's own method and magnetic order. The moduli are Hill's means for a dense polycrystal at 0 K. They say how a perfect crystal gives at first, and nothing of when it yields or breaks. Our DFT code, VASP or ABINIT gives the forces and stresses, and our own scripts fit the constants to them. Outside our DFT code they also relax the atoms, and they correct VASP's stress for its cutoff."}, "notes": ["VASP strained the relaxed crystal, in revTPSS."], "values": {"bulk_modulus_in_GPa": 167, "shear_modulus_in_GPa": 81, "Young's_modulus_in_GPa": 208}, "structure": {"origin_choice": 2, "cell": {"a": 6.954}, "sites": [["Zr", "8a", 0.125, 0.125, 0.125], ["Fe", "16d", 0.5, 0.5, 0.5]], "relaxed_in": "revTPSS", "starting_structure": "a measured one from the Crystallography Open Database"}, "notes_on_the_results": {"notes": ["Elastic constants in GPa (atoms relaxed under strains of about 2%): C₁₁ = 249, C₁₂ = 126, C₄₄ = 96.2.", "A polycrystal, by Hill's mean: bulk modulus 167 GPa, shear modulus 80.6 GPa, Young's modulus 208 GPa, Poisson's ratio 0.29."]}, "run_times": {"this_calculation": ["The learned potential PET-OMat, finite-difference Hessian to precondition DFT's relaxation, 3 runs (6 atoms): 1 to 9 s each on 4 vCPUs (AMD EPYC), summing to 19 s.", "VASP, revTPSS relaxation in a fixed cell for the elastic constants, 2 runs (6 atoms, 14×14×14 k-mesh, spin-polarised): 43 min (2 steps) and 97 min (4 steps) on 32 vCPUs (AMD EPYC).", "VASP, revTPSS relaxation in a fixed cell for the elastic constants (6 atoms, 14×14×14 k-mesh, spin-polarised, 1 step): 47 min on 16 vCPUs (AMD EPYC).", "Together these used 87 vCPU-hours."]}}